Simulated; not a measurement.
{"formula": "C8H20BNaO4", "space_group": "P2_12_12", "property": "band gap under pressure", "method": {"name": "r²SCAN+rVV10, from cells of slightly less and more volume with the shape and atoms relaxed, at 0 K", "program": "dft", "known_error": "In our tests of r²SCAN on nine mostly stiff crystals without moments, the gap's dE/d ln V was on average 1.0 eV from the measured one and its dE/dP 7 meV per GPa, though a soft crystal's error per GPa can be many times that."}, "notes": ["Its molecules, chains or layers are only weakly bound to one another, so the modulus, and any slope per GPa, is rough.", "The remaining notes are on the crystal's structure and ground state.", "The gap in r²SCAN+rVV10 is typically 20 to 30% too narrow, by our tests."], "structure": {"cell": {"a": 7.314, "b": 14.923, "c": 5.731}, "sites": [["Na", "2a", 0, 0, 0.2377], ["H", "4c", 0.0425, 0.3021, 0.0833], ["H", "4c", 0.0773, 0.1865, 0.7308], ["H", "4c", 0.1181, 0.3743, 0.8584], ["H", "4c", 0.0826, 0.6292, 0.5438], ["H", "4c", 0.1166, 0.4533, 0.2463], ["H", "4c", 0.1252, 0.7376, 0.43], ["H", "4c", 0.2378, 0.1953, 0.341], ["H", "4c", 0.2301, 0.8724, 0.6429], ["H", "4c", 0.2683, 0.2927, 0.9747], ["H", "4c", 0.2537, 0.1163, 0.8349], ["B", "2a", 0, 0, 0.7371], ["C", "4c", 0.1596, 0.34, 0.0184], ["C", "4c", 0.1795, 0.1367, 0.6765], ["C", "4c", 0.1899, 0.6772, 0.4989], ["C", "4c", 0.227, 0.4069, 0.1969], ["O", "4c", 0.0923, 0.0617, 0.5759], ["O", "4c", 0.1251, 0.9549, 0.8992]], "relaxed_in": "r²SCAN+rVV10", "starting_structure": "a measured one from the Crystallography Open Database"}, "values": {"gap_slope_with_pressure_meV_per_GPa": 173, "gap_slope_with_log_volume_eV": -1.6, "least_direct_gap_slope_with_log_volume_eV": -1.59, "hydrostatic_bulk_modulus_GPa": 9.2}, "ground_state": {"method": "r²SCAN+rVV10", "program": "dft", "energy_above_hull_meV_per_atom": 108, "band_gap_eV": 5.18, "magnetic_order": "none"}, "notes_on_the_results": {"notes": ["With 2% less and more volume (steps of 0.02 in ln V), and the shape and atoms relaxed, the pressure changes by +0.20 and −0.17 GPa, which is a bulk modulus of 9.2 GPa. Each 1% of volume changes a by 0.63%, b by 0.27% and c by 0.11%.", "The r²SCAN+rVV10 gap changes by +32 meV when squeezed and by −32 meV when stretched, so dE/d ln V is −1.60 eV and dE/dP is 173.5 meV per GPa.", "The least direct gap changes by +32 meV when squeezed and by −32 meV when stretched, so its dE/d ln V is −1.59 eV and its dE/dP is 172.6 meV per GPa.", "The remaining notes are on the crystal's structure and ground state.", "Its volume ends 7% smaller than in the measured structure from which it began. The calculation leaves out thermal and zero-point expansion."]}, "run_times": {"this_property": ["r²SCAN+rVV10 relaxation in a fixed cell, 6 runs (68 atoms, 60 k-points): from 24 s (1 step) to 83 s (7 steps) on 16 vCPUs (AMD EPYC), summing to 6.0 min.", "r²SCAN+rVV10 single point with band energies, 3 runs (68 atoms, 18 k-points): from 21 s to 24 s (both of those: bands at 26 k-points) on 16 vCPUs (AMD EPYC), summing to 67 s.", "Together these used 1.9 vCPU-hours."]}}